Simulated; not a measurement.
{"formula": "Cs5Fe3O6", "space_group": "P2_12_12_1", "property": "Bader charges", "method": {"name": "r²SCAN+U (U = 2.5 eV on Fe), with Bader's analysis of the density", "program": "our DFT code", "known_error": "In our tests on over 100 crystals, our DFT code's and VASP's mean charges of an element differed by 0.01 e in the median, and by about 0.3 e at most, in perchlorates, where our DFT code's match a calculation with all the electrons."}, "notes": ["Sites are numbered by element in the order of the structure's list, and are given only where an element's atoms differ by 0.05 e or more.", "A Bader charge is not an oxidation state: in a salt it's usually smaller, and in an alloy it also counts how the atoms share the space.", "Our own script averages the atoms' charges, and gives any maximum of the density on a bond between two like atoms of a non-metal or metalloid to those atoms.", "The remaining notes are on the crystal's structure and ground state.", "In our tests on oxides, the gap in r²SCAN with a U missed measured ones by 0.5 eV on average, and was about as often too wide as too narrow.", "r²SCAN+U can choose the wrong magnetic order, or give one to a crystal that really has none."], "values": {"mean_charges_e": {"Cs": 0.8, "Fe": 1.37, "O": -1.35}, "charges_of_unlike_sites_e": {"Fe1": 1.74, "Fe2": 1.19, "Fe3": 1.19}, "mean_basin_volumes_Å3": {"Cs": 34.8, "Fe": 14.0, "O": 17.9}}, "structure": {"cell": {"a": 8.011, "b": 9.393, "c": 17.192}, "sites": [["Cs", "4a", 0.0223, 0.2282, 0.1092], ["Cs", "4a", 0.0146, 0.7913, 0.1573], ["Cs", "4a", 0.0453, 0.306, 0.8859], ["Cs", "4a", 0.1986, 0.5141, 0.709], ["Cs", "4a", 0.2602, 0.9316, 0.9736], ["Fe", "4a", -0.0073, 0.2, 0.6347], ["Fe", "4a", 0.2114, 0.4627, 0.5057], ["Fe", "4a", 0.232, 0.9666, 0.7578], ["O", "4a", 0.0711, 0.9833, 0.3047], ["O", "4a", 0.1028, 0.8053, 0.7833], ["O", "4a", 0.1052, 0.322, 0.5655], ["O", "4a", 0.1464, 0.0624, 0.6697], ["O", "4a", 0.185, 0.606, 0.915], ["O", "4a", 0.2033, 0.6547, 0.5258]], "relaxed_in": "r²SCAN+U (U = 2.5 eV on Fe)", "starting_structure": "a calculated one from the Materials Cloud three-dimensional crystals database, as copied in the data set Massive Atomic Diversity"}, "ground_state": {"method": "r²SCAN+U", "program": "our DFT code", "energy_above_hull_meV_per_atom": 1, "magnetic_order": "ferrimagnetic"}, "run_times": {"this_property": ["Our DFT code, r²SCAN+U single point with Bader charges (56 atoms, 36 k-points, spin-polarised): 7.7 min on 16 vCPUs (Intel Xeon)."]}}